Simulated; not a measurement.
{"formula": "RbNdTe2", "space_group": "R-3m", "property": "Bader charges", "method": {"name": "r²SCAN+rVV10, with Bader's analysis of the density", "program": "our DFT code", "known_error": "In our tests on ten compounds of lanthanides with 4f in the core, our DFT code's charge on the lanthanide was 0.03 to 0.08 e higher than VASP's, and no other element's differed by more."}, "notes": ["A Bader charge is not an oxidation state: in a salt it's usually smaller, and in an alloy it also counts how the atoms share the space.", "Our own script averages the atoms' charges, and gives any maximum of the density on a bond between two like atoms of a non-metal or metalloid to those atoms.", "The values leave out spin–orbit coupling.", "The remaining notes are on the crystal's structure and ground state.", "Nd is calculated as trivalent, with its 4f electrons held in the core, so their moment and levels are left out. Its PAW file is pslibrary's, regenerated with an added f projector that was set by agreement with VASP.", "The gap in r²SCAN+rVV10 is typically 20 to 30% too narrow, by our tests.", "With spin–orbit coupling a gap in r²SCAN+rVV10 is usually too narrow, so it needn't be nearer the real one than the gap without.", "The ground state's values with spin–orbit coupling are our DFT code's without it, plus the changes that VASP finds in r²SCAN, since our DFT code can't add it with our PAW files that hold 4f electrons in the core."], "caution": "The crystal's structure or ground state is in some doubt; see the notes after the results.", "values": {"mean_charges_e": {"Rb": 0.78, "Nd": 1.79, "Te": -1.28}, "mean_basin_volumes_Å3": {"Rb": 29.8, "Nd": 21.7, "Te": 52.0}}, "structure": {"cell": {"a": 4.608, "c": 25.35}, "sites": [["Rb", "3a", 0, 0, 0], ["Nd", "3b", 0, 0, 0.5], ["Te", "6c", 0, 0, 0.2361]], "relaxed_in": "r²SCAN+rVV10", "starting_structure": "a measured one from the Crystallography Open Database"}, "ground_state": {"method": "r²SCAN+rVV10", "program": "our DFT code", "energy_above_hull_meV_per_atom": 0, "magnetic_order_without_4f_moments": "none"}, "notes_on_the_results": {"notes": ["The remaining notes are on the crystal's structure and ground state.", "The ground state's band edges weren't searched for again with spin–orbit coupling, so its gap with that may be too wide."]}, "run_times": {"this_property": ["Our DFT code, r²SCAN+rVV10 single point with Bader charges (4 atoms, 256 k-points): 11 s on 4 vCPUs (AMD EPYC)."]}}